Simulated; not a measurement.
{"formula": "Mg2V3O8", "space_group": "C2/m", "property": "surface energy and band edges", "of": {"face": "(1 0 0)", "termination": "Mg, with 2 O at 1.08 Å beneath it as cut"}, "method": {"name": "r²SCAN+U (U = 1 eV on V) on a slab, with HSE06 for the band edges that are marked so", "program": "dft", "known_error": "Magnets with a gap are untested, and on ten faces of other crystals ionisation energies were on average 0.8 eV too low in r²SCAN and 0.4 eV off in HSE06, and up to 1.7 and 1.1 too low. No slab in those tests had a U."}, "notes": ["The slab was started in the crystal's magnetic order, and no other was tried at the face.", "The moments are sizes, for each element's outermost atoms, however deep those lie. Each is within a sphere whose radius is about 0.4 of its atom's shortest bond, so a change in that bond at the face changes the value by that alone.", "The cut breaks 21.3 Mg–O (2.18 to 2.19 Å) bonds per nm², for the two new faces together.", "In the slab's middle, the orbitals that have a U started from the crystal's own filling. Near its faces they went on from a thinner slab's, which had started from that too. The free atoms were slightly shaken. The outer ions' other fillings weren't searched, and one may lie lower.", "The slab is bare and stoichiometric. A learned potential (PET-OMat) chose its cut and starting positions, from which r²SCAN+U relaxed it, with its middle held. A reconstruction may have been missed.", "The remaining notes are on the crystal's structure and ground state.", "r²SCAN+U can choose the wrong magnetic order, or give one to a crystal that really has none.", "A U can give moments to a compound with one d electron that really has none, as it does the metal SrVO₃, and VO₂, whose ions really pair."], "caution": "Some of these results are doubtful; see the notes after them.", "values": {"surface_energy_J_per_m2": 1.01, "ionisation_energy_eV": 4.24, "electron_affinity_eV": 3.38, "ionisation_energy_hse06_eV": 5.3, "electron_affinity_hse06_eV": 3.0, "gap_at_face_eV": 0.86, "tensile_surface_stress_averaged_over_directions_N_per_m": -3.4, "outer_atoms_move_out_from_slab_middle_A": {"Mg": -0.69}, "moment_within_spheres_of_topmost_atoms_μB": {"V": 0.76}, "their_moment_within_spheres_in_the_crystal_μB": {"V": 0.75}}, "structure": {"cell": {"a": 10.41, "b": 5.891, "c": 4.78, "beta": 111.38}, "sites": [["Mg", "4i", 0.2724, 0, 0.8414], ["V", "2a", 0, 0, 0], ["V", "4h", 0, 0.2765, 0.5], ["O", "4i", 0.1053, 0, 0.4023], ["O", "4i", 0.3922, 0, 0.5847], ["O", "8j", 0.116, 0.2263, 0.8941]], "relaxed_in": "r²SCAN+U (U = 1 eV on V)", "starting_structure": "a calculated one from the Alexandria database", "slab": {"atoms": 130, "thickness_A": 24.2, "surface_cell": {"a": 4.78, "b": 11.78, "gamma": 90.0}}}, "ground_state": {"method": "r²SCAN+U", "program": "dft", "energy_above_hull_meV_per_atom": 51, "magnetic_order": "antiferromagnetic"}, "notes_on_the_results": {"notes": ["In HSE06 the crystal and the slab may have their open shells in different states, so its band edges are less sure.", "The remaining notes are on the crystal's structure and ground state.", "Another structure of this formula, one from the Materials Project in space group P31c, lies 8 meV per atom below the crystal."]}, "run_times": {"this_property": ["The learned potential PET-OMat, first guess at the structure, which DFT may not use (26 atoms): 8 s on 4 vCPUs (Intel Xeon).", "The learned potential PET-OMat, screening and relaxations of candidate slabs, 6 runs: from 12 s (at most 96 atoms) to 11 min (at most 200 atoms, 8 faces) on 16 vCPUs (AMD EPYC), summing to 24 min.", "r²SCAN+U relaxation in a fixed cell, 9 runs (spin-polarised): from 91 s (26 atoms, 126 k-points, 6 steps) to 20 min (156 atoms, 9 k-points, cell with vacuum, 10 steps) on 16 vCPUs (AMD EPYC), summing to 61 min.", "r²SCAN+U single point, 12 runs (spin-polarised): from 17 s (26 atoms, 108 k-points) to 5.1 min (156 atoms, 9 k-points, cell with vacuum) on 16 vCPUs (AMD EPYC), summing to 21 min.", "r²SCAN+U single point with band energies, 5 runs (spin-polarised): from 9 s (26 atoms, 30 k-points, bands at 1 k-point) to 9.4 min (156 atoms, 9 k-points, bands at 14 k-points, cell with vacuum) on 16 vCPUs (AMD EPYC), summing to 22 min.", "HSE06 single point with band energies (26 atoms, 30 k-points, bands at 4 k-points, spin-polarised): 46 s on 16 vCPUs (AMD EPYC).", "HSE06 single point, unfinished (104 atoms, 4 k-points, spin-polarised, cell with vacuum): 5.0 h on 32 vCPUs (AMD EPYC).", "HSE06 single point, with its SCF unconverged (52 atoms, 12 k-points, spin-polarised, cell with vacuum): 10 min on 16 vCPUs (AMD EPYC).", "HSE06 single point, with its SCF unconverged (78 atoms, 8 k-points, spin-polarised, cell with vacuum): 15 min on 32 vCPUs (AMD EPYC).", "HSE06 single point (52 atoms, 12 k-points, spin-polarised, cell with vacuum): 3.3 h on 16 vCPUs (AMD EPYC).", "HSE06 single point (78 atoms, 8 k-points, spin-polarised, cell with vacuum): 3.2 h on 32 vCPUs (AMD EPYC).", "Together these used 359 vCPU-hours.", "These runs were for 3 cuts of its faces together."]}}